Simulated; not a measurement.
{"formula": "NaLaCdTe3", "space_group": "Cmcm", "property": "electric field gradients and quadrupole couplings", "method": {"name": "r²SCAN+rVV10", "program": "dft", "known_error": "In our tests on 74 crystals, 83 quadrupole couplings of various elements lay typically 10% from the measured ones, and within 25% four times in five, though small ones can be far off."}, "notes": ["The gradients are for atoms at rest. Vzz is the tensor's principal value of largest size. A coupling is the size of eQVzz/h, for the isotope's tabulated quadrupole moment Q (Stone, IAEA, INDC(NDS)-0833, 2021). A site's number counts its element's sites in the structure's order.", "Spin–orbit coupling is left out, which can move the gradients at and beside Te. In our tests it moved some heavy elements' by next to nothing, and Bi's in Bi₂Se₃ by over half.", "The remaining notes are on the crystal's structure and ground state.", "The gap in r²SCAN+rVV10 is typically 20 to 30% too narrow, by our tests.", "With spin–orbit coupling a gap in r²SCAN+rVV10 is usually too narrow, so it needn't be nearer the real one than the gap without."], "caution": "Some of these results are doubtful; see the notes after them.", "values": {"sites": {"Na": {"Vzz_1e21_V_per_m2": 0.31, "asymmetry": 0.86, "Vzz_axis": "along b", "isotope": "23Na", "quadrupole_coupling_size_MHz": 0.776, "highest_NQR_line_MHz": 0.433}, "La": {"Vzz_1e21_V_per_m2": 6.99, "asymmetry": 0.05, "isotope": "139La", "quadrupole_coupling_size_MHz": 34.8, "highest_NQR_line_MHz": 7.45}, "Cd": {"Vzz_1e21_V_per_m2": -4.23, "asymmetry": 0.64}, "Te1": {"Vzz_1e21_V_per_m2": -18.5, "asymmetry": 0.67}, "Te2": {"Vzz_1e21_V_per_m2": 26.7, "asymmetry": 0.02}}}, "structure": {"cell": {"a": 4.524, "b": 14.689, "c": 12.138}, "sites": [["Na", "4c", 0, 0.2342, 0.25], ["La", "4a", 0, 0, 0], ["Cd", "4c", 0, 0.5267, 0.25], ["Te", "4c", 0, 0.9071, 0.25], ["Te", "8f", 0, 0.3554, 0.5689]], "relaxed_in": "r²SCAN+rVV10", "starting_structure": "a calculated one from the Open Quantum Materials Database"}, "ground_state": {"method": "r²SCAN+rVV10", "program": "dft", "energy_above_hull_meV_per_atom": 56, "magnetic_order": "none"}, "notes_on_the_results": {"notes": ["Where the asymmetry is near 1, Vzz's sign and axis say little."]}, "run_times": {"this_property": ["r²SCAN+rVV10 single point with electric field gradients (12 atoms, 96 k-points): 47 s on 4 vCPUs (Intel Xeon)."]}}